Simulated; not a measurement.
{"formula": "C16H6O8Pb2", "space_group": "C2/m", "property": "point defect", "of": {"defect": "Pb vacancy"}, "method": {"name": "r²SCAN+rVV10 supercell at one k-point, searched from several starting structures in PBEsol, corrected for its size, and set against HSE06's band edges", "program": "VASP 6.6.1, with our DFT code for the band edges and the permittivity, and pydefect 0.10.1 for the correction"}, "notes": ["Charges from +2 to −2 were calculated, in a supercell of 96 atoms whose images lie 9.5 Å apart. There, at one mean-value k-point, away from Γ, VASP relaxed 17 defect structures with PBEsol, and then, with r²SCAN+rVV10, the best at each charge that the defect held. A relaxation stops, often at its first step in the second functional, once it is predicted to gain under 4 meV more in the first or 8 meV in the second, and that gain is counted. One that runs out of steps may have up to 50 meV left. The size correction (after Kumagai and Oba) uses a static permittivity of 5.8 to 9.5 by axis.", "Two or more of the vacancy's holes can bond the anions around it in many ways, and the search began from few of those. In our tests on cations' vacancies a wider one lowered some states by over 1 eV, and changed the stable charges of 25 of 38, mostly by adding a positive one low in the gap. So at the charges that hold that many holes the energy may be too high, and a stable charge or a level may be missing or wrong. Whether a charge more positive than −1 is stable isn't known, since that turns on an energy that this method can't give.", "The remaining notes are on the crystal's structure and ground state.", "The gap in r²SCAN+rVV10 is typically 20 to 30% too narrow, by our tests."], "caution": "Some of these results are doubtful; see the notes after them.", "values": {"host_band_gap_eV": 3.25, "stable_charges": [-1, -2], "further_charges_may_be_stable": true, "transition_levels": [{"charges": "-1/-2", "above_valence_band_eV": null, "below_conduction_band_eV": null}], "formation_energy_with_fermi_level_at_valence_band_top_eV": {"-1": null, "-2": 6.43}, "formation_energy_with_fermi_level_in_mid_gap_eV": 3.18, "growth_for_these_energies": {"chemical_potentials_from_elements_at_0_K_eV": {"Pb": -0.53}, "in_equilibrium_with": ["the phases into which the crystal would decompose, in its place", "elemental C", "solid H₂O from the Materials Project", "solid PbCO₃ from the Materials Project", "solid Pb₃(CO₃)₂(OH)₂ from our own calculations"]}}, "structure": {"cell": {"a": 9.13, "b": 18.686, "c": 4.608, "beta": 117.89}, "sites": [["Pb", "4g", 0, 0.2254, 0], ["H", "4i", 0.113, 0, 0.396], ["H", "8j", 0.0911, 0.3847, 0.7246], ["C", "4i", 0.1986, 0, 0.6556], ["C", "4i", 0.4344, 0, 0.3263], ["C", "8j", 0.1305, 0.4361, 0.8449], ["C", "8j", 0.1889, 0.1323, 0.6407], ["C", "8j", 0.2466, 0.4358, 0.1757], ["O", "8j", 0.1202, 0.1274, 0.3308], ["O", "8j", 0.2047, 0.1908, 0.7917]], "relaxed_in": "r²SCAN+rVV10", "starting_structure": "a measured one from the Crystallography Open Database"}, "ground_state": {"method": "r²SCAN+rVV10", "program": "our DFT code", "energy_above_hull_meV_per_atom": 172, "magnetic_order": "none"}, "notes_on_the_results": {"notes": ["Aligned by the mean electrostatic potential, HSE06's valence-band top lies 0.25 eV below r²SCAN+rVV10's, and its conduction-band bottom 0.36 eV above r²SCAN+rVV10's, whose gap is 2.64 eV with the supercell's settings. These values leave out spin–orbit coupling, which hardly changes the ground state's gap. Unless it is said below, a deep level stays put while those edges move, so its depth changes by that edge's shift.", "The level (−1/−2) isn't settled: at a charge of −1, its hole might trap itself in so polar a crystal, and no distortion that would trap it was calculated. It isn't known whether the defect can turn positive.", "At a charge of −2, one O atom nearby moves 3.5 Å, and then has 1 C at 1.26 Å, while 2 other O atoms move 2.4 to 3.4 Å, and 4 atoms have between them formed 2 C–O bonds of 1.23 to 1.26 Å.", "At a charge of 0 it or the atoms near it can rearrange, but the best such structure that was found misses being stable by 0.27 eV where it comes nearest: one O atom nearby moves 2.5 Å, and then has 2 C at 1.31 to 1.54 Å, while one other O atom moves 2.4 Å, and 5 atoms have between them formed 2 C–O bonds of 1.31 to 1.47 Å and 1 O–O bond of 1.49 Å.", "By these energies the crystal can't form from H₂ and O₂ at 1000 K and 1 bar (−0.71 eV for H and −1.10 eV for O), so, of the growths that its competing phases allow, the one that needs the least of those gases is taken, whether or not it is the best. These energies put the crystal 172 meV per atom above its competing phases of other formulas, so it is taken as level with them, which narrows the chemical potentials' range or fixes them.", "At a charge of 0 at least one starting structure didn't settle, or rearranged the whole cell, and is left out.", "These further numbers aren't settled. A state at a charge of −1 isn't counted, since a carrier might trap itself more deeply. If it is counted, then by r²SCAN+rVV10's own states, at +2, +1, 0, −1 and −2, (0/−1) lies 0.26 eV inside the valence band, and (−1/−2) lies 0.49 eV above the valence-band top. A carrier in a wide orbital is counted from its band edge there, and moves with it from r²SCAN to HSE06. The energy of so spread a hole depends on the cell. At its one k-point, the perfect crystal's highest filled level lies 0.10 eV below the valence-band top.", "These numbers aren't settled, and are only for information. With the Fermi level at the valence-band top, the formation energy came out at 7.50 eV at a charge of +2, 6.20 eV at +1, 5.93 eV or less at 0 and 6.18 eV or less at −1. A bound isn't a run's energy, but that of the next charge with a weakly bound carrier added.", "With the Fermi level less than 0.04 eV below the conduction-band bottom its energy is below zero, so it would form until it had pushed the Fermi level back. No growth is in equilibrium with so unstable a crystal. Its own atoms' chemical potentials are on average 0.17 eV higher than those that are used, and one element's may be many times that, which would shift the formation energies, but not the levels.", "The size correction reaches 1.7 eV, so the energy at a charge of −2 is less sure. Only the nearest neighbours are listed, so longer bonds may be left out. In such a compound of Pb, HSE06's gap may be too wide as well as too narrow, and the levels' depths err with it. The edges' error also passes into the formation energies of charged states, and of those with a shallow or localised carrier."], "on_the_method": {"known_error": "This sort of defect wasn't checked systematically, but donors' levels deeper than 0.1 eV were 0.4 eV from measured ones on average, and anion vacancies' 0.6 eV; formation energies were 0.5 eV off for Schottky and Frenkel pairs, nearly all in halides, and a like calculation of neutral oxygen vacancies was 0.8 eV off."}}, "run_times": {"this_property": ["Our DFT code, r²SCAN single point (32 atoms, 36 k-points): 16 s on 4 vCPUs (AMD EPYC).", "Our DFT code, r²SCAN single point (32 atoms, 120 k-points): 10 s on 16 vCPUs (AMD EPYC).", "Our DFT code, r²SCAN single point with band energies, 3 runs (32 atoms, 36 k-points): from 9 s (bands at 33 k-points) to 14 s (bands at 99 k-points) on 16 vCPUs (AMD EPYC), summing to 32 s.", "Our DFT code, HSE06 single point with band energies (32 atoms, 36 k-points, bands at 1 k-point): 2.1 min on 16 vCPUs (AMD EPYC).", "Our DFT code, r²SCAN single point with band energies (32 atoms, 63 k-points, bands at 4 k-points): 6 s on 16 vCPUs (AMD EPYC).", "Our DFT code, r²SCAN DFPT Γ-point phonons, permittivity and Born charges with their ground state (32 atoms, 54 k-points, further k-points of its own for the field's response): 73 s on 16 vCPUs (AMD EPYC).", "pydefect, finite-size charge corrections, 18 runs: 2 to 4 s each on 4 vCPUs, summing to 45 s.", "Its runs, timed or not, include those on the perfect crystal, and any on an element, but not those behind its hull of competing phases."]}}